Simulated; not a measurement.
{"formula": "CsSr2PaS5", "space_group": "Immm", "property": "spin–orbit splittings at the band edges", "method": {"name": "r²SCAN with spin–orbit coupling", "program": "dft", "known_error": "In our tests on 11 semiconductors with no atom heavier than tellurium, r²SCAN's split-off energies were typically 5% under the measured ones (in Carrier and Wei, arXiv:cond-mat/0403409), while its gaps are usually too narrow, and its spin splittings have had only one test against measurement (Sakano et al., arXiv:1205.3005)."}, "notes": ["The bands, and so the gap, were made self-consistent with spin–orbit coupling, with no atom moved.", "The crystal has an inversion, which with time reversal keeps every level twofold, so no band's spins are split.", "Coordinates of k are in the reciprocal axes of the conventional cell.", "The remaining notes are on the crystal's structure and ground state.", "Few compounds of Pa have been made, so a missing competing phase is likelier than usual.", "The gap in r²SCAN+rVV10 is typically 20 to 30% too narrow, by our tests.", "With spin–orbit coupling a gap in r²SCAN+rVV10 is usually too narrow, so it needn't be nearer the real one than the gap without."], "structure": {"cell": {"a": 5.165, "b": 7.537, "c": 14.11}, "sites": [["Cs", "2a", 0, 0, 0], ["Sr", "4j", 0.5, 0, 0.2877], ["Pa", "2c", 0.5, 0.5, 0], ["S", "2d", 0.5, 0, 0.5], ["S", "8l", 0, 0.2313, 0.361]], "relaxed_in": "r²SCAN+rVV10", "starting_structure": "a calculated one from the Alexandria database"}, "values": {"r²SCAN_gap_without_the_coupling_eV": 1.76, "r²SCAN_gap_with_the_coupling_eV": 1.58, "valence_top_at": "near k = (0.19, 0, 0.98)", "conduction_bottom_at": "zone-boundary point k = (0.5, 0, 0.5)", "valence_spin_splitting_meV": 0, "valence_spin_splitting_coefficient_α_eV_Å": 0, "conduction_spin_splitting_meV": 0, "conduction_spin_splitting_coefficient_α_eV_Å": 0}, "ground_state": {"method": "r²SCAN+rVV10", "program": "dft", "energy_above_hull_meV_per_atom": 59, "magnetic_order": "none"}, "notes_on_the_results": {"notes": ["Without the coupling, neither edge is a threefold level that lies clear of the other bands, so no split-off energy is given."]}, "run_times": {"this_property": ["r²SCAN single point, 2 runs (9 atoms): 13 s (45 k-points) and 21 s (135 k-points) on 4 vCPUs (Intel Xeon).", "r²SCAN single point with band energies, 2 runs (9 atoms, 45 k-points): 15 s (bands at 44 k-points) and 15 s (bands at 19 k-points) on 4 vCPUs (Intel Xeon).", "r²SCAN+SOC single point with band energies (9 atoms, 45 k-points, with a search for the band edges over many further k-points): 15 s on 16 vCPUs (Intel Xeon).", "Together these used 8.3 vCPU-minutes."]}}